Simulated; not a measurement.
{"material": "amorphous Al₂O₃ on InGaAs₂", "family": "amorphous insulators on silicon, germanium and other cubic channels", "design": {"channel": "InGaAs2", "host": "Al", "guest": null, "share": 0.4, "nitrogen": 0}, "what": "one periodic stack of amorphous Al₂O₃ and InGaAs₂(001), with two interfaces", "formula": "Al68Ga24In24As40O114", "method": "A stack is periodic, with two abrupt interfaces on InGaAs₂(001), and has no native oxide, interlayer, hydrogen or fixed charge. Both of the channel's faces end in Ga and In. The insulator has just enough extra anions to take the electrons of the faces' cut bonds. The channel is an unstrained, ordered cell of eight atoms, and not a random alloy. The insulator was melted and quenched between the faces by the learned potential PET-MAD, with every mass set to 25 u, under restraints that keep the channel whole, its back bonds free of anions, the anions apart and the film unpolarised. Then r²SCAN relaxed it for up to about eight steps at one k-point, with the channel's inner planes held, and lined up the two sides by the potentials at their atoms. The insulator's edges are medians over 6 cells of the glass alone, which PET-MAD quenched and r²SCAN relaxed. They are from PBE0 with 1/ε∞ of exact exchange, in one snapshot of PET-MAD's zero-point and 300 K vibrations. The channel's edges are HSE06's at r²SCAN's lattice, with the valence edge raised as spin–orbit coupling raises r²SCAN's. The code is our DFT code, but for the channel's lattice and spin–orbit shift and the glass's ε∞, which are VASP's.", "check_against_measurements": {"summary": "This method failed its check, against internal photoemission from one group on 12 channels and photoemission from seven groups on silicon. Between channels, a change in the insulator's conduction edge over the channel's valence edge was 0.68 eV off (root mean square), where 0.5 was allowed and predicting no change gives 0.70. A change of insulator was 0.69 eV off for electrons, against 0.64, and 0.87 for holes, against 0.92. Without silica, both were about twice as far off as predicting no change. Against internal photoemission, the conduction edges of insulators other than silica lay 0.5 eV too low on silicon, on average, and 0.5 eV too high on germanium. Barriers for holes were 0.7 eV too high on average, and Al₂O₃'s and HfO₂'s on silicon 0.9 to 2.3 eV too high. Nine of the alloy channels weren't compared, SiGe among them. The channel's gap, which the barrier for electrons subtracts, is unchecked, as are the density, the permittivity and the bonds.", "properties": {}}, "caveats": ["The potential feels no long-range field, and it sets where the ions near the interface end up, and so the interface's dipole. Melting eight pairs again in r²SCAN moved their mean barriers by up to 0.7 eV, and the standard errors leave that out.", "A stack has a gap if r²SCAN gives it over 0.3 eV at its one k-point. The others are averaged in, and the mean is unsound if they are the majority.", "By our own rule, a cell is partly crystallised if its cations' strongest Bragg peak is over half a perfect crystal's. Glassy ones have 0.15 to 0.4 of it, and some lie between.", "The hybrid's gaps of these glasses can miss those of real films by about 2 eV either way. Silica's is 9.9 eV against a measured 8.9 (Afanas'ev and Stesmans, 2000)."], "against_photoemission": "In this design's mean, the insulator's conduction edge over the channel's valence edge is 0.17 eV above one group's measured value, and the barrier for holes is 1.03 eV above what follows from that group's gap of the insulator.", "this_stack": {"electron_barrier_ev": 3.475, "hole_barrier_ev": 3.255, "r2scan_gap_at_one_k_point_ev": 1.516}, "mean_of_all_stacks": {"electron_barrier_ev": 3.103, "hole_barrier_ev": 3.626, "percent_with_a_gap": 100.0}, "partly_crystallised": false, "strongest_bragg_peak_of_the_cations": 0.272, "mean_atom_of_the_channel_faces": {"bonds_to_insulator_anions": 2.0, "bonds_to_insulator_cations": 0.438, "bonds_along_the_face": 0.0, "share_with_under_four_bonds": 0.188}, "largest_force_left_ev_angstrom": 0.118, "quench_ps": 13.8, "structure_from_learned_potential": {"lattice_angstrom": [[11.782, 0.0, 0.0], [0.0, 11.782, 0.0], [0.0, 0.0, 31.797]], "sites_fractional": [["Ga", 0.0421, 0.0374, 0.4664], ["In", 0.2727, 0.2565, 0.4543], ["Ga", 0.0499, 0.4954, 0.4799], ["In", 0.2501, 0.7319, 0.4602], ["Ga", 0.4875, 0.9731, 0.4467], ["In", 0.8107, 0.3086, 0.4568], ["Ga", 0.4994, 0.4496, 0.4744], ["In", 0.8027, 0.757, 0.4629], ["As", 0.1257, 0.3858, 0.4165], ["As", 0.3987, 0.1275, 0.4097], ["As", 0.1252, 0.8833, 0.4208], ["As", 0.3997, 0.6108, 0.4214], ["As", 0.6273, 0.3819, 0.418], ["As", 0.8988, 0.1316, 0.4193], ["As", 0.6265, 0.8545, 0.4147], ["As", 0.919, 0.6223, 0.4183], ["Ga", 0.0071, 0.2553, 0.3706], ["In", 0.2516, 0.001, 0.3689], ["Ga", 0.0051, 0.7563, 0.3704], ["In", 0.2581, 0.5093, 0.3702], ["Ga", 0.5135, 0.2596, 0.3683], ["In", 0.7514, 0.0022, 0.3726], ["Ga", 0.4996, 0.7454, 0.3699], ["In", 0.7619, 0.5178, 0.3719], ["As", 0.1151, 0.125, 0.3242], ["As", 0.385, 0.375, 0.3242], ["As", 0.1151, 0.625, 0.3242], ["As", 0.385, 0.875, 0.3242], ["As", 0.6151, 0.125, 0.3242], ["As", 0.885, 0.375, 0.3242], ["As", 0.6151, 0.625, 0.3242], ["As", 0.885, 0.875, 0.3242], ["Ga", 0.0, 0.0, 0.2779], ["In", 0.25, 0.25, 0.2779], ["Ga", 0.0, 0.5, 0.2779], ["In", 0.25, 0.75, 0.2779], ["Ga", 0.5, 0.0, 0.2779], ["In", 0.75, 0.25, 0.2779], ["Ga", 0.5, 0.5, 0.2779], ["In", 0.75, 0.75, 0.2779], ["As", 0.1151, 0.375, 0.2316], ["As", 0.385, 0.125, 0.2316], ["As", 0.1151, 0.875, 0.2316], ["As", 0.385, 0.625, 0.2316], ["As", 0.6151, 0.375, 0.2316], ["As", 0.885, 0.125, 0.2316], ["As", 0.6151, 0.875, 0.2316], ["As", 0.885, 0.625, 0.2316], ["Ga", 0.0, 0.25, 0.1853], ["In", 0.25, 0.0, 0.1853], ["Ga", 0.0, 0.75, 0.1853], ["In", 0.25, 0.5, 0.1853], ["Ga", 0.5, 0.25, 0.1853], ["In", 0.75, 0.0, 0.1853], ["Ga", 0.5, 0.75, 0.1853], ["In", 0.75, 0.5, 0.1853], ["As", 0.1151, 0.125, 0.1389], ["As", 0.385, 0.375, 0.1389], ["As", 0.1151, 0.625, 0.1389], ["As", 0.385, 0.875, 0.1389], ["As", 0.6151, 0.125, 0.1389], ["As", 0.885, 0.375, 0.1389], ["As", 0.6151, 0.625, 0.1389], ["As", 0.885, 0.875, 0.1389], ["Ga", 0.9948, 0.0019, 0.0936], ["In", 0.2458, 0.2564, 0.0952], ["Ga", 0.9836, 0.5161, 0.0938], ["In", 0.2387, 0.7597, 0.0905], ["Ga", 0.4948, 0.0099, 0.0947], ["In", 0.7316, 0.2686, 0.0907], ["Ga", 0.4973, 0.5067, 0.0913], ["In", 0.7413, 0.7578, 0.0917], ["As", 0.105, 0.391, 0.0527], ["As", 0.3907, 0.1452, 0.0502], ["As", 0.0955, 0.8837, 0.0423], ["As", 0.3885, 0.6449, 0.0458], ["As", 0.6017, 0.3922, 0.0374], ["As", 0.8615, 0.1223, 0.0492], ["As", 0.5977, 0.8843, 0.0487], ["As", 0.8691, 0.6355, 0.0408], ["Ga", 0.01, 0.2342, 0.0216], ["In", 0.2501, 0.0177, 0.0117], ["Ga", 0.959, 0.7752, 0.9914], ["In", 0.2669, 0.4919, 0.0122], ["Ga", 0.4755, 0.2643, 0.9906], ["In", 0.743, 0.9822, 0.0004], ["Ga", 0.479, 0.7878, 0.992], ["In", 0.6966, 0.5627, 0.9931], ["O", 0.5728, 0.95, 0.8307], ["Al", 0.7633, 0.8863, 0.9165], ["Al", 0.0424, 0.0824, 0.7859], ["O", 0.2318, 0.2043, 0.6412], ["O", 0.7427, 0.5622, 0.748], ["O", 0.3527, 0.159, 0.7589], ["O", 0.6137, 0.46, 0.6043], ["O", 0.4039, 0.9512, 0.4932], ["Al", 0.1797, 0.7997, 0.6304], ["Al", 0.4445, 0.7032, 0.6609], ["Al", 0.4783, 0.5211, 0.5884], ["O", 0.6011, 0.3605, 0.8666], ["O", 0.9775, 0.203, 0.7656], ["O", 0.0457, 0.5618, 0.8829], ["Al", 0.4416, 0.7604, 0.7638], ["O", 0.0805, 0.07, 0.6838], ["O", 0.1397, 0.6706, 0.6534], ["O", 0.3771, 0.9106, 0.9809], ["O", 0.4066, 0.326, 0.4943], ["Al", 0.9528, 0.0824, 0.5599], ["O", 0.4422, 0.4051, 0.7294], ["O", 0.4607, 0.4903, 0.8102], ["O", 0.1318, 0.3964, 0.6128], ["O", 0.0983, 0.9189, 0.845], ["O", 0.3887, 0.8967, 0.7748], ["O", 0.8355, 0.4218, 0.8951], ["Al", 0.4092, 0.4251, 0.6742], ["O", 0.3773, 0.4074, 0.5752], ["Al", 0.1741, 0.1869, 0.94], ["Al", 0.8228, 0.2217, 0.6472], ["O", 0.7362, 0.6268, 0.5015], ["Al", 0.113, 0.2935, 0.652], ["O", 0.0073, 0.9796, 0.5194], ["Al", 0.3539, 0.9798, 0.932], ["O", 0.5473, 0.8121, 0.6453], ["O", 0.241, 0.9317, 0.9], ["Al", 0.4483, 0.3728, 0.8491], ["O", 0.2813, 0.0075, 0.6202], ["Al", 0.7447, 0.53, 0.6201], ["O", 0.4681, 0.7195, 0.7133], ["O", 0.7645, 0.8981, 0.802], ["Al", 0.3068, 0.0042, 0.7523], ["Al", 0.6868, 0.1709, 0.5463], ["O", 0.5622, 0.7283, 0.7988], ["Al", 0.4125, 0.9277, 0.6327], ["O", 0.9244, 0.765, 0.8479], ["O", 0.75, 0.8889, 0.6488], ["O", 0.699, 0.8793, 0.5774], ["O", 0.13, 0.6296, 0.497], ["Al", 0.6982, 0.463, 0.8857], ["O", 0.8315, 0.9618, 0.8774], ["O", 0.5479, 0.1946, 0.9489], ["Al", 0.5905, 0.0939, 0.9119], ["O", 0.5699, 0.1982, 0.7236], ["Al", 0.7558, 0.6659, 0.7087], ["Al", 0.9439, 0.9085, 0.8448], ["Al", 0.9673, 0.257, 0.7133], ["Al", 0.5922, 0.6879, 0.9197], ["O", 0.9638, 0.233, 0.5446], ["O", 0.8458, 0.8615, 0.9642], ["O", 0.4652, 0.0105, 0.8974], ["O", 0.443, 0.9129, 0.576], ["O", 0.6754, 0.9923, 0.9399], ["O", 0.7219, 0.1484, 0.792], ["O", 0.6973, 0.0076, 0.7217], ["O", 0.4498, 0.7404, 0.9364], ["Al", 0.4215, 0.2793, 0.5486], ["O", 0.2618, 0.4626, 0.6781], ["Al", 0.3798, 0.7041, 0.8903], ["O", 0.3739, 0.1358, 0.5575], ["O", 0.9074, 0.6455, 0.703], ["O", 0.3111, 0.7388, 0.5238], ["O", 0.9345, 0.3977, 0.7409], ["O", 0.0483, 0.4983, 0.6785], ["Al", 0.3642, 0.497, 0.7683], ["Al", 0.0577, 0.6585, 0.7013], ["O", 0.7069, 0.8015, 0.7218], ["Al", 0.4513, 0.0221, 0.5384], ["Al", 0.5404, 0.1671, 0.6701], ["O", 0.1403, 0.7107, 0.8204], ["Al", 0.4659, 0.266, 0.7538], ["O", 0.6593, 0.551, 0.9281], ["O", 0.1184, 0.2989, 0.708], ["O", 0.3526, 0.3592, 0.9768], ["O", 0.6275, 0.7235, 0.9754], ["Al", 0.5541, 0.5975, 0.826], ["Al", 0.2956, 0.4126, 0.9282], ["O", 0.5969, 0.05, 0.5257], ["Al", 0.1476, 0.2696, 0.8607], ["O", 0.9268, 0.0384, 0.8167], ["O", 0.1814, 0.3224, 0.9144], ["O", 0.5111, 0.2706, 0.8065], ["O", 0.1477, 0.1563, 0.818], ["O", 0.2313, 0.6963, 0.896], ["Al", 0.7837, 0.5093, 0.7959], ["Al", 0.6122, 0.6496, 0.5336], ["O", 0.1301, 0.791, 0.5748], ["O", 0.797, 0.0735, 0.56], ["Al", 0.7655, 0.0429, 0.8318], ["O", 0.9338, 0.9325, 0.7352], ["O", 0.4811, 0.3019, 0.651], ["Al", 0.0979, 0.2628, 0.5244], ["O", 0.7152, 0.6595, 0.5792], ["O", 0.2153, 0.2573, 0.5583], ["O", 0.1507, 0.0017, 0.7587], ["O", 0.848, 0.4941, 0.573], ["O", 0.6677, 0.1949, 0.6451], ["Al", 0.6594, 0.2558, 0.8289], ["O", 0.3315, 0.7934, 0.639], ["O", 0.3147, 0.9939, 0.6986], ["O", 0.7784, 0.9076, 0.4897], ["O", 0.0838, 0.0856, 0.5921], ["Al", 0.0725, 0.924, 0.716], ["O", 0.7768, 0.2875, 0.5942], ["O", 0.5695, 0.7916, 0.5166], ["Al", 0.2365, 0.1321, 0.59], ["Al", 0.1835, 0.0326, 0.8628], ["Al", 0.6821, 0.7722, 0.6192], ["O", 0.2464, 0.4127, 0.7685], ["Al", 0.7945, 0.973, 0.6056], ["Al", 0.0001, 0.8478, 0.5518], ["O", 0.7114, 0.6518, 0.6548], ["O", 0.3597, 0.8124, 0.8509], ["O", 0.874, 0.0802, 0.6349], ["O", 0.0973, 0.1634, 0.9851], ["O", 0.7852, 0.3561, 0.8066], ["O", 0.913, 0.4202, 0.4958], ["O", 0.4912, 0.6682, 0.5752], ["Al", 0.0119, 0.0124, 0.6367], ["Al", 0.2046, 0.8126, 0.8608], ["O", 0.9232, 0.5361, 0.818], ["O", 0.5192, 0.0184, 0.6605], ["O", 0.3183, 0.0458, 0.8328], ["Al", 0.8328, 0.6218, 0.5445], ["O", 0.9298, 0.7278, 0.5343], ["Al", 0.6504, 0.8275, 0.8296], ["O", 0.6767, 0.7876, 0.887], ["O", 0.1329, 0.1639, 0.4843], ["O", 0.5344, 0.5214, 0.5229], ["Al", 0.2963, 0.1803, 0.8088], ["Al", 0.1277, 0.6217, 0.9247], ["O", 0.0801, 0.8843, 0.6571], ["Al", 0.6701, 0.9114, 0.5255], ["Al", 0.6241, 0.3119, 0.6124], ["Al", 0.8538, 0.3505, 0.5495], ["O", 0.4424, 0.5544, 0.6446], ["O", 0.6765, 0.1389, 0.8672], ["O", 0.8181, 0.2137, 0.7062], ["Al", 0.4313, 0.9479, 0.8434], ["O", 0.5066, 0.6408, 0.8744], ["O", 0.8037, 0.4469, 0.6606], ["O", 0.9662, 0.2707, 0.6557], ["O", 0.2153, 0.5251, 0.9508], ["O", 0.0476, 0.7101, 0.9541], ["O", 0.3916, 0.4479, 0.8917], ["Al", 0.2259, 0.0728, 0.6682], ["O", 0.6923, 0.5527, 0.8373], ["O", 0.1186, 0.577, 0.744], ["Al", 0.9515, 0.4534, 0.8666], ["O", 0.1363, 0.4086, 0.5189], ["O", 0.0211, 0.3395, 0.8399], ["O", 0.7482, 0.2781, 0.5155], ["O", 0.2919, 0.1046, 0.9529], ["Al", 0.0081, 0.6522, 0.838], ["O", 0.3328, 0.6497, 0.7716], ["Al", 0.1604, 0.5267, 0.6394], ["Al", 0.1903, 0.6729, 0.5466], ["Al", 0.1601, 0.4378, 0.724], ["Al", 0.1869, 0.6901, 0.7687], ["Al", 0.6348, 0.9099, 0.6838], ["Al", 0.4384, 0.7865, 0.5462], ["Al", 0.2204, 0.4137, 0.5683], ["Al", 0.712, 0.1497, 0.7367], ["O", 0.1187, 0.1385, 0.8924], ["Al", 0.7928, 0.9071, 0.7465], ["O", 0.3033, 0.2911, 0.8438], ["O", 0.1218, 0.7816, 0.7302], ["O", 0.9371, 0.9272, 0.5919], ["O", 0.215, 0.5654, 0.583], ["Al", 0.9307, 0.3269, 0.7917], ["O", 0.5638, 0.2498, 0.5659], ["Al", 0.9041, 0.4887, 0.6972]]}, "structure_after_r2scan": {"lattice_angstrom": [[11.782, 0.0, 0.0], [0.0, 11.782, 0.0], [0.0, 0.0, 31.797]], "sites_fractional": [["Ga", 0.0422, 0.0139, 0.4679], ["In", 0.272, 0.2365, 0.4564], ["Ga", 0.0568, 0.4659, 0.4826], ["In", 0.2503, 0.7135, 0.4613], ["Ga", 0.4878, 0.9611, 0.4486], ["In", 0.8135, 0.2893, 0.4582], ["Ga", 0.5251, 0.3909, 0.4838], ["In", 0.7868, 0.7309, 0.4609], ["As", 0.1315, 0.3731, 0.4175], ["As", 0.3998, 0.1154, 0.4101], ["As", 0.1241, 0.8666, 0.4215], ["As", 0.405, 0.6096, 0.4194], ["As", 0.6297, 0.3662, 0.419], ["As", 0.9033, 0.1183, 0.4194], ["As", 0.6254, 0.8469, 0.4136], ["As", 0.9185, 0.6098, 0.4173], ["Ga", 0.006, 0.2503, 0.3714], ["In", 0.246, 0.9937, 0.3699], ["Ga", 0.9999, 0.75, 0.3706], ["In", 0.2577, 0.5088, 0.3711], ["Ga", 0.5083, 0.2531, 0.3687], ["In", 0.7498, 0.9992, 0.3732], ["Ga", 0.4924, 0.7432, 0.3691], ["In", 0.7584, 0.5137, 0.3724], ["As", 0.1151, 0.125, 0.3242], ["As", 0.385, 0.375, 0.3242], ["As", 0.1151, 0.625, 0.3242], ["As", 0.385, 0.875, 0.3242], ["As", 0.6151, 0.125, 0.3242], ["As", 0.885, 0.375, 0.3242], ["As", 0.6151, 0.625, 0.3242], ["As", 0.885, 0.875, 0.3242], ["Ga", 0.0, 0.0, 0.2779], ["In", 0.25, 0.25, 0.2779], ["Ga", 0.0, 0.5, 0.2779], ["In", 0.25, 0.75, 0.2779], ["Ga", 0.5, 0.0, 0.2779], ["In", 0.75, 0.25, 0.2779], ["Ga", 0.5, 0.5, 0.2779], ["In", 0.75, 0.75, 0.2779], ["As", 0.1151, 0.375, 0.2316], ["As", 0.385, 0.125, 0.2316], ["As", 0.1151, 0.875, 0.2316], ["As", 0.385, 0.625, 0.2316], ["As", 0.6151, 0.375, 0.2316], ["As", 0.885, 0.125, 0.2316], ["As", 0.6151, 0.875, 0.2316], ["As", 0.885, 0.625, 0.2316], ["Ga", 0.0, 0.25, 0.1853], ["In", 0.25, 0.0, 0.1853], ["Ga", 0.0, 0.75, 0.1853], ["In", 0.25, 0.5, 0.1853], ["Ga", 0.5, 0.25, 0.1853], ["In", 0.75, 0.0, 0.1853], ["Ga", 0.5, 0.75, 0.1853], ["In", 0.75, 0.5, 0.1853], ["As", 0.1151, 0.125, 0.1389], ["As", 0.385, 0.375, 0.1389], ["As", 0.1151, 0.625, 0.1389], ["As", 0.385, 0.875, 0.1389], ["As", 0.6151, 0.125, 0.1389], ["As", 0.885, 0.375, 0.1389], ["As", 0.6151, 0.625, 0.1389], ["As", 0.885, 0.875, 0.1389], ["Ga", 0.9968, 0.9986, 0.0926], ["In", 0.2471, 0.2539, 0.0946], ["Ga", 0.9864, 0.512, 0.0935], ["In", 0.241, 0.7556, 0.0903], ["Ga", 0.4989, 0.0045, 0.0946], ["In", 0.7351, 0.2636, 0.0904], ["Ga", 0.4996, 0.5022, 0.0913], ["In", 0.7443, 0.7533, 0.0916], ["As", 0.1055, 0.3857, 0.0513], ["As", 0.3903, 0.1351, 0.051], ["As", 0.0959, 0.8743, 0.0419], ["As", 0.3902, 0.6374, 0.046], ["As", 0.5989, 0.3788, 0.0383], ["As", 0.8607, 0.1145, 0.0478], ["As", 0.5987, 0.8758, 0.0485], ["As", 0.8686, 0.6245, 0.042], ["Ga", 0.0114, 0.2263, 0.0211], ["In", 0.2545, 0.0037, 0.0118], ["Ga", 0.9607, 0.758, 0.9921], ["In", 0.2735, 0.4799, 0.0119], ["Ga", 0.4732, 0.2421, 0.9903], ["In", 0.7453, 0.9689, 0.9993], ["Ga", 0.4813, 0.7733, 0.9916], ["In", 0.6977, 0.5446, 0.9945], ["O", 0.5814, 0.9219, 0.8327], ["Al", 0.7583, 0.8571, 0.9178], ["Al", 0.038, 0.0473, 0.7871], ["O", 0.2341, 0.1696, 0.6441], ["O", 0.7389, 0.5323, 0.7504], ["O", 0.3518, 0.1314, 0.7589], ["O", 0.616, 0.4277, 0.6071], ["O", 0.3997, 0.934, 0.4932], ["Al", 0.1806, 0.7675, 0.632], ["Al", 0.4456, 0.6709, 0.6627], ["Al", 0.4819, 0.4882, 0.5905], ["O", 0.6033, 0.3299, 0.8679], ["O", 0.976, 0.1699, 0.7667], ["O", 0.0461, 0.5341, 0.8845], ["Al", 0.4431, 0.7302, 0.7656], ["O", 0.0821, 0.036, 0.6855], ["O", 0.1404, 0.6381, 0.655], ["O", 0.3799, 0.896, 0.9804], ["O", 0.4137, 0.2851, 0.4987], ["Al", 0.9534, 0.0517, 0.5618], ["O", 0.4453, 0.3746, 0.7309], ["O", 0.4597, 0.4586, 0.8122], ["O", 0.1353, 0.3631, 0.6152], ["O", 0.0942, 0.8945, 0.8459], ["O", 0.3991, 0.8704, 0.778], ["O", 0.8358, 0.3954, 0.8976], ["Al", 0.4117, 0.3933, 0.6758], ["O", 0.3787, 0.3763, 0.578], ["Al", 0.1717, 0.1655, 0.9405], ["Al", 0.8238, 0.1879, 0.6485], ["O", 0.7355, 0.598, 0.5021], ["Al", 0.1147, 0.259, 0.654], ["O", 0.0097, 0.9523, 0.5206], ["Al", 0.353, 0.9615, 0.9307], ["O", 0.5481, 0.7789, 0.6462], ["O", 0.2386, 0.9112, 0.9002], ["Al", 0.45, 0.3387, 0.8502], ["O", 0.281, 0.9714, 0.6231], ["Al", 0.7466, 0.4989, 0.6214], ["O", 0.4686, 0.6908, 0.715], ["O", 0.7671, 0.8592, 0.8029], ["Al", 0.307, 0.9738, 0.7562], ["Al", 0.6886, 0.1419, 0.5479], ["O", 0.5605, 0.6974, 0.8015], ["Al", 0.4146, 0.8929, 0.6336], ["O", 0.9278, 0.738, 0.8548], ["O", 0.7509, 0.8576, 0.6501], ["O", 0.6993, 0.8482, 0.5788], ["O", 0.1337, 0.6016, 0.4976], ["Al", 0.6974, 0.4337, 0.8879], ["O", 0.8231, 0.9324, 0.878], ["O", 0.5504, 0.1683, 0.9509], ["Al", 0.5882, 0.0687, 0.9122], ["O", 0.5701, 0.1651, 0.7244], ["Al", 0.7563, 0.632, 0.7101], ["Al", 0.9386, 0.8811, 0.8465], ["Al", 0.9669, 0.2243, 0.7148], ["Al", 0.5883, 0.6596, 0.9209], ["O", 0.9654, 0.2039, 0.5465], ["O", 0.846, 0.8424, 0.9651], ["O", 0.4626, 0.9908, 0.8953], ["O", 0.4434, 0.8798, 0.5768], ["O", 0.6689, 0.9635, 0.9404], ["O", 0.7188, 0.1172, 0.7929], ["O", 0.698, 0.9739, 0.7235], ["O", 0.4484, 0.7183, 0.9376], ["Al", 0.419, 0.2438, 0.5538], ["O", 0.2643, 0.4307, 0.68], ["Al", 0.3769, 0.6848, 0.8916], ["O", 0.377, 0.1006, 0.5636], ["O", 0.9083, 0.6107, 0.7052], ["O", 0.3111, 0.711, 0.5251], ["O", 0.9328, 0.3646, 0.7421], ["O", 0.0506, 0.4654, 0.6803], ["Al", 0.3656, 0.4655, 0.7696], ["Al", 0.059, 0.6245, 0.703], ["O", 0.7085, 0.7684, 0.7226], ["Al", 0.4512, 0.9912, 0.5402], ["Al", 0.5402, 0.1336, 0.6711], ["O", 0.1385, 0.6843, 0.8215], ["Al", 0.4676, 0.2344, 0.7548], ["O", 0.6564, 0.5236, 0.93], ["O", 0.1187, 0.2662, 0.7099], ["O", 0.3512, 0.3389, 0.979], ["O", 0.6273, 0.7021, 0.9757], ["Al", 0.5503, 0.5666, 0.8288], ["Al", 0.2956, 0.386, 0.929], ["O", 0.5968, 0.0201, 0.5272], ["Al", 0.1455, 0.2435, 0.8613], ["O", 0.9208, 0.0085, 0.8178], ["O", 0.1785, 0.3003, 0.9148], ["O", 0.5124, 0.2401, 0.8076], ["O", 0.1432, 0.1275, 0.8189], ["O", 0.2282, 0.6764, 0.8975], ["Al", 0.7812, 0.4802, 0.7981], ["Al", 0.613, 0.6186, 0.5352], ["O", 0.1319, 0.7613, 0.5764], ["O", 0.7977, 0.0433, 0.5611], ["Al", 0.7525, 0.0088, 0.8328], ["O", 0.9358, 0.9011, 0.7374], ["O", 0.4826, 0.2696, 0.6523], ["Al", 0.1013, 0.2318, 0.5275], ["O", 0.7155, 0.6282, 0.5801], ["O", 0.2206, 0.2246, 0.5607], ["O", 0.1502, 0.9683, 0.7611], ["O", 0.847, 0.4632, 0.574], ["O", 0.6681, 0.1603, 0.6461], ["Al", 0.6607, 0.2269, 0.8299], ["O", 0.3326, 0.7594, 0.6403], ["O", 0.3126, 0.9576, 0.7026], ["O", 0.7803, 0.8769, 0.4923], ["O", 0.0852, 0.0549, 0.5939], ["Al", 0.0742, 0.891, 0.7176], ["O", 0.7775, 0.255, 0.5954], ["O", 0.5687, 0.761, 0.5177], ["Al", 0.2378, 0.0976, 0.5932], ["Al", 0.1804, 0.0094, 0.8623], ["Al", 0.6838, 0.7406, 0.6204], ["O", 0.2492, 0.379, 0.77], ["Al", 0.7955, 0.9413, 0.6067], ["Al", 0.0017, 0.8174, 0.5527], ["O", 0.7149, 0.6207, 0.6558], ["O", 0.358, 0.7896, 0.8519], ["O", 0.8758, 0.0477, 0.636], ["O", 0.1014, 0.1485, 0.9876], ["O", 0.7855, 0.3265, 0.8087], ["O", 0.9172, 0.395, 0.4976], ["O", 0.4912, 0.6343, 0.5758], ["Al", 0.0133, 0.9793, 0.6382], ["Al", 0.2019, 0.7901, 0.8614], ["O", 0.9195, 0.5123, 0.8203], ["O", 0.5184, 0.9848, 0.6619], ["O", 0.3155, 0.0168, 0.8297], ["Al", 0.8337, 0.5912, 0.5448], ["O", 0.9342, 0.6944, 0.5373], ["Al", 0.6524, 0.7939, 0.8311], ["O", 0.6746, 0.7559, 0.8882], ["O", 0.1336, 0.1407, 0.4849], ["O", 0.5419, 0.4839, 0.5274], ["Al", 0.2903, 0.1551, 0.8078], ["Al", 0.1273, 0.5972, 0.9258], ["O", 0.0795, 0.8505, 0.6586], ["Al", 0.6702, 0.8818, 0.5272], ["Al", 0.6258, 0.2798, 0.6145], ["Al", 0.8547, 0.3203, 0.5515], ["O", 0.4453, 0.5228, 0.6466], ["O", 0.6755, 0.1121, 0.8685], ["O", 0.8178, 0.1804, 0.7072], ["Al", 0.4336, 0.9212, 0.8398], ["O", 0.4991, 0.6114, 0.8766], ["O", 0.8055, 0.4155, 0.6617], ["O", 0.9672, 0.2382, 0.6572], ["O", 0.2208, 0.5035, 0.9505], ["O", 0.0487, 0.679, 0.9585], ["O", 0.3987, 0.4083, 0.8942], ["Al", 0.2284, 0.0378, 0.6712], ["O", 0.6895, 0.5235, 0.8398], ["O", 0.1208, 0.5434, 0.7458], ["Al", 0.9503, 0.4266, 0.8679], ["O", 0.1414, 0.377, 0.5212], ["O", 0.0189, 0.3128, 0.8405], ["O", 0.7475, 0.2521, 0.5164], ["O", 0.2927, 0.0867, 0.9525], ["Al", 0.0071, 0.626, 0.8403], ["O", 0.3334, 0.6193, 0.7734], ["Al", 0.1628, 0.4945, 0.6413], ["Al", 0.1909, 0.6431, 0.548], ["Al", 0.1625, 0.4044, 0.7256], ["Al", 0.1866, 0.6578, 0.7703], ["Al", 0.636, 0.8768, 0.6853], ["Al", 0.439, 0.7529, 0.5479], ["Al", 0.2233, 0.383, 0.5708], ["Al", 0.7115, 0.1167, 0.7377], ["O", 0.1168, 0.1141, 0.8935], ["Al", 0.7946, 0.873, 0.7477], ["O", 0.3007, 0.2605, 0.8448], ["O", 0.1225, 0.7483, 0.7316], ["O", 0.9384, 0.8967, 0.5927], ["O", 0.2147, 0.5345, 0.5843], ["Al", 0.9289, 0.2932, 0.7928], ["O", 0.5652, 0.2198, 0.5676], ["Al", 0.9066, 0.4549, 0.698]]}, "definitions": "The barrier for holes is the channel's valence edge less the insulator's, and that for electrons is the insulator's conduction edge less the channel's. By our own rule, the glass's valence edge passes over one filled level for every 20 anions, which in oxides usually puts it 0.2 to 0.7 eV under the highest, and with nitrogen can put it further. Its conduction edge passes over up to as many empty levels that are spread over fewer than ten atoms.", "run_times": ["r²SCAN and HSE06 on the channel's crystal in our DFT code (8 atoms): 279 s on 16 vCPUs (AMD EPYC).", "melt, quench and vibrations of the glass with PET-MAD, 6 runs (125 atoms): 1,840 to 2,189 s each on 4 vCPUs (Intel Xeon).", "r²SCAN relaxation of the glass in our DFT code, 6 runs (125 atoms): 111 to 282 s each on 16 vCPUs (AMD EPYC, Intel Xeon).", "levels of the glass in our DFT code, once with HSE06 and twice with dielectric-dependent PBE0, 6 runs (125 atoms): 141 to 354 s each on 16 vCPUs (AMD EPYC, Intel Xeon).", "melt and quench of the insulator on the channel with PET-MAD, 10 runs (270 atoms): 968 to 1,851 s each on 16 vCPUs (AMD EPYC, Intel Xeon).", "r²SCAN relaxation of the stack in our DFT code, 10 runs (270 atoms): 199 to 437 s each on 16 vCPUs (AMD EPYC, Intel Xeon)."]}